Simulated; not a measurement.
{"material": "amorphous AlN on Si", "family": "amorphous insulators on silicon, germanium and other cubic channels", "design": {"channel": "Si", "host": "Al", "guest": null, "share": 0.2, "nitrogen": 1}, "what": "one periodic stack of amorphous AlN and Si(001), with two interfaces", "formula": "Al83N93OSi88", "method": "A stack is periodic, with two abrupt interfaces on Si(001), and has no native oxide, interlayer, hydrogen or fixed charge. The insulator has just enough extra anions to take the electrons of the faces' cut bonds. The insulator was melted and quenched between the faces by the learned potential PET-MAD, with every mass set to 25 u, under restraints that keep the channel whole, its back bonds free of anions, the anions apart and the film unpolarised. Then r²SCAN relaxed it for up to about eight steps at one k-point, with the channel's inner planes held, and lined up the two sides by the potentials at their atoms. The insulator's edges are medians over 6 cells of the glass alone, which PET-MAD quenched and r²SCAN relaxed. They are from PBE0 with 1/ε∞ of exact exchange, in one snapshot of PET-MAD's zero-point and 300 K vibrations. The channel's edges are HSE06's at r²SCAN's lattice, with the valence edge raised as spin–orbit coupling raises r²SCAN's. The code is our DFT code, but for the channel's lattice and spin–orbit shift and the glass's ε∞, which are VASP's.", "check_against_measurements": {"summary": "This method failed its check, against internal photoemission from one group on 12 channels and photoemission from seven groups on silicon. Between channels, a change in the insulator's conduction edge over the channel's valence edge was 0.68 eV off (root mean square), where 0.5 was allowed and predicting no change gives 0.70. A change of insulator was 0.69 eV off for electrons, against 0.64, and 0.87 for holes, against 0.92. Without silica, both were about twice as far off as predicting no change. Against internal photoemission, the conduction edges of insulators other than silica lay 0.5 eV too low on silicon, on average, and 0.5 eV too high on germanium. Barriers for holes were 0.7 eV too high on average, and Al₂O₃'s and HfO₂'s on silicon 0.9 to 2.3 eV too high. Nine of the alloy channels weren't compared, SiGe among them. The channel's gap, which the barrier for electrons subtracts, is unchecked, as are the density, the permittivity and the bonds.", "properties": {}}, "caveats": ["The potential feels no long-range field, and it sets where the ions near the interface end up, and so the interface's dipole. Melting eight pairs again in r²SCAN moved their mean barriers by up to 0.7 eV, and the standard errors leave that out.", "A stack has a gap if r²SCAN gives it over 0.3 eV at its one k-point. The others are averaged in, and the mean is unsound if they are the majority.", "By our own rule, a cell is partly crystallised if its cations' strongest Bragg peak is over half a perfect crystal's. Glassy ones have 0.15 to 0.4 of it, and some lie between.", "The hybrid's gaps of these glasses can miss those of real films by about 2 eV either way. Silica's is 9.9 eV against a measured 8.9 (Afanas'ev and Stesmans, 2000)."], "why_null": "On silicon, melts by this potential put the conduction edges of Al₂O₃, AlN and ZrO₂ 0.9 to 1.7 eV below those from internal photoemission, so such melts' barriers are left null where the cations are mostly Al or mostly Zr.", "against_photoemission": "In this design's mean, the insulator's conduction edge over the channel's valence edge is 1.86 eV below one group's measured value, and the barrier for holes is 0.30 eV below what follows from that group's gap of the insulator.", "this_stack": {"electron_barrier_ev": null, "hole_barrier_ev": null, "r2scan_gap_at_one_k_point_ev": 0.626}, "mean_of_all_stacks": {"electron_barrier_ev": null, "hole_barrier_ev": null, "percent_with_a_gap": 50.0}, "partly_crystallised": false, "strongest_bragg_peak_of_the_cations": 0.154, "mean_atom_of_the_channel_faces": {"bonds_to_insulator_anions": 1.938, "bonds_to_insulator_cations": 0.438, "bonds_along_the_face": 0.0, "share_with_under_four_bonds": 0.062}, "largest_force_left_ev_angstrom": 0.065, "quench_ps": 13.8, "structure_from_learned_potential": {"lattice_angstrom": [[10.88, 0.0, 0.0], [0.0, 10.88, 0.0], [0.0, 0.0, 32.867]], "sites_fractional": [["Si", 0.9576, 0.966, 0.4132], ["Si", 0.269, 0.2611, 0.4159], ["Si", 0.0164, 0.4945, 0.4235], ["Si", 0.2147, 0.7191, 0.4154], ["Si", 0.5075, 0.0185, 0.411], ["Si", 0.7077, 0.2196, 0.3968], ["Si", 0.4581, 0.4816, 0.427], ["Si", 0.7479, 0.7451, 0.4169], ["Si", 0.129, 0.3743, 0.3746], ["Si", 0.3697, 0.1271, 0.3703], ["Si", 0.1191, 0.8727, 0.3742], ["Si", 0.3661, 0.6161, 0.3761], ["Si", 0.6105, 0.3945, 0.3764], ["Si", 0.8748, 0.1198, 0.3701], ["Si", 0.6145, 0.864, 0.3744], ["Si", 0.8691, 0.604, 0.3779], ["Si", 0.0032, 0.2513, 0.3322], ["Si", 0.2455, 0.9968, 0.3317], ["Si", 0.9928, 0.7409, 0.334], ["Si", 0.247, 0.4976, 0.3313], ["Si", 0.4997, 0.253, 0.3319], ["Si", 0.7426, 0.9908, 0.3313], ["Si", 0.4919, 0.7424, 0.3327], ["Si", 0.7472, 0.4966, 0.332], ["Si", 0.125, 0.125, 0.2896], ["Si", 0.375, 0.375, 0.2896], ["Si", 0.125, 0.625, 0.2896], ["Si", 0.375, 0.875, 0.2896], ["Si", 0.625, 0.125, 0.2896], ["Si", 0.875, 0.375, 0.2896], ["Si", 0.625, 0.625, 0.2896], ["Si", 0.875, 0.875, 0.2896], ["Si", 0.0, 0.0, 0.2483], ["Si", 0.25, 0.25, 0.2483], ["Si", 0.0, 0.5, 0.2483], ["Si", 0.25, 0.75, 0.2483], ["Si", 0.5, 0.0, 0.2483], ["Si", 0.75, 0.25, 0.2483], ["Si", 0.5, 0.5, 0.2483], ["Si", 0.75, 0.75, 0.2483], ["Si", 0.125, 0.375, 0.2069], ["Si", 0.375, 0.125, 0.2069], ["Si", 0.125, 0.875, 0.2069], ["Si", 0.375, 0.625, 0.2069], ["Si", 0.625, 0.375, 0.2069], ["Si", 0.875, 0.125, 0.2069], ["Si", 0.625, 0.875, 0.2069], ["Si", 0.875, 0.625, 0.2069], ["Si", 0.0, 0.25, 0.1655], ["Si", 0.25, 0.0, 0.1655], ["Si", 0.0, 0.75, 0.1655], ["Si", 0.25, 0.5, 0.1655], ["Si", 0.5, 0.25, 0.1655], ["Si", 0.75, 0.0, 0.1655], ["Si", 0.5, 0.75, 0.1655], ["Si", 0.75, 0.5, 0.1655], ["Si", 0.125, 0.125, 0.1241], ["Si", 0.375, 0.375, 0.1241], ["Si", 0.125, 0.625, 0.1241], ["Si", 0.375, 0.875, 0.1241], ["Si", 0.625, 0.125, 0.1241], ["Si", 0.875, 0.375, 0.1241], ["Si", 0.625, 0.625, 0.1241], ["Si", 0.875, 0.875, 0.1241], ["Si", 1.0, 0.9992, 0.0808], ["Si", 0.255, 0.2495, 0.083], ["Si", 0.0098, 0.5006, 0.0814], ["Si", 0.247, 0.7505, 0.0844], ["Si", 0.499, 0.0111, 0.08], ["Si", 0.7569, 0.2465, 0.0815], ["Si", 0.5019, 0.5081, 0.0813], ["Si", 0.7469, 0.7526, 0.0806], ["Si", 0.1544, 0.386, 0.0406], ["Si", 0.3845, 0.15, 0.0362], ["Si", 0.1285, 0.8692, 0.0411], ["Si", 0.3842, 0.6539, 0.0414], ["Si", 0.6458, 0.3897, 0.0433], ["Si", 0.8855, 0.1291, 0.0365], ["Si", 0.63, 0.8926, 0.0386], ["Si", 0.8858, 0.6312, 0.0413], ["Si", 0.0146, 0.2732, 0.0002], ["Si", 0.2672, 0.9909, 0.0038], ["Si", 0.9713, 0.7781, 0.9952], ["Si", 0.3004, 0.5106, 0.9978], ["Si", 0.5147, 0.315, 0.9941], ["Si", 0.7657, 0.9977, 0.9916], ["Si", 0.4749, 0.8081, 0.9957], ["Si", 0.7991, 0.4806, 0.9994], ["N", 0.4454, 0.4598, 0.9779], ["N", 0.1097, 0.6152, 0.4378], ["Al", 0.4321, 0.5676, 0.8064], ["Al", 0.8029, 0.8823, 0.6008], ["N", 0.2043, 0.5206, 0.7003], ["Al", 0.2439, 0.3569, 0.7131], ["Al", 0.6063, 0.6737, 0.5012], ["N", 0.8733, 0.8386, 0.4185], ["Al", 0.1022, 0.8845, 0.6338], ["Al", 0.6179, 0.4821, 0.5619], ["N", 0.2435, 0.621, 0.5301], ["Al", 0.646, 0.6823, 0.7727], ["N", 0.9392, 0.4367, 0.7283], ["N", 0.9713, 0.3814, 0.8231], ["Al", 0.5713, 0.413, 0.659], ["N", 0.0735, 0.7546, 0.6692], ["N", 0.8377, 0.6992, 0.6968], ["Al", 0.089, 0.5125, 0.7453], ["Al", 0.3333, 0.1947, 0.8731], ["N", 0.8478, 0.2089, 0.7586], ["N", 0.1958, 0.8905, 0.8193], ["Al", 0.8777, 0.0534, 0.671], ["N", 0.001, 0.7655, 0.5122], ["Al", 0.0983, 0.2645, 0.808], ["Al", 0.704, 0.8051, 0.6863], ["N", 0.5822, 0.6968, 0.6581], ["N", 0.3051, 0.3416, 0.8995], ["N", 0.7652, 0.8057, 0.896], ["Al", 0.2011, 0.6937, 0.7052], ["Al", 0.838, 0.6509, 0.8157], ["N", 0.1096, 0.8024, 0.5838], ["N", 0.4196, 0.3571, 0.6422], ["Al", 0.3541, 0.0079, 0.6181], ["Al", 0.1601, 0.6761, 0.9338], ["Al", 0.7664, 0.2903, 0.6179], ["Al", 0.4496, 0.3975, 0.9219], ["N", 0.4725, 0.0409, 0.6623], ["N", 0.1479, 0.256, 0.6763], ["N", 0.7538, 0.9456, 0.6552], ["N", 0.9932, 0.4942, 0.645], ["N", 0.0064, 0.0382, 0.6325], ["Al", 0.3425, 0.9283, 0.9181], ["Al", 0.1208, 0.0102, 0.8524], ["N", 0.7368, 0.0374, 0.8363], ["Al", 0.52, 0.4208, 0.7473], ["N", 0.8302, 0.5574, 0.8653], ["Al", 0.1121, 0.0907, 0.9296], ["Al", 0.5286, 0.8089, 0.5647], ["N", 0.6888, 0.0307, 0.946], ["Al", 0.0997, 0.2957, 0.4846], ["Al", 0.1347, 0.6833, 0.4887], ["N", 0.4699, 0.7868, 0.5127], ["Al", 0.3184, 0.0094, 0.7955], ["N", 0.5001, 0.5945, 0.7553], ["N", 0.2129, 0.5367, 0.9563], ["Al", 0.37, 0.4676, 0.602], ["Al", 0.1249, 0.0583, 0.4766], ["N", 0.7149, 0.3205, 0.8156], ["Al", 0.5616, 0.3189, 0.8364], ["N", 0.99, 0.0026, 0.8951], ["N", 0.5423, 0.5531, 0.8996], ["Al", 0.3273, 0.3036, 0.7846], ["Al", 0.6868, 0.6469, 0.8784], ["Al", 0.6146, 0.027, 0.6313], ["Al", 0.675, 0.2784, 0.5164], ["N", 0.013, 0.459, 0.9077], ["N", 0.1737, 0.3693, 0.7679], ["N", 0.6413, 0.9253, 0.582], ["O", 0.1527, 0.0197, 0.9738], ["N", 0.6155, 0.6534, 0.5621], ["Al", 0.9565, 0.0827, 0.7649], ["Al", 0.8949, 0.4519, 0.5141], ["N", 0.4542, 0.4026, 0.805], ["Al", 0.9791, 0.6876, 0.5641], ["N", 0.5024, 0.9014, 0.8883], ["N", 0.6207, 0.1276, 0.4245], ["Al", 0.3584, 0.8984, 0.4882], ["N", 0.4846, 0.9617, 0.8088], ["N", 0.0891, 0.6979, 0.7502], ["N", 0.8939, 0.3657, 0.9837], ["Al", 0.9714, 0.1262, 0.5844], ["Al", 0.6329, 0.8775, 0.9258], ["Al", 0.5895, 0.5736, 0.9549], ["N", 0.3058, 0.6156, 0.6199], ["N", 0.6418, 0.1781, 0.5961], ["N", 0.1662, 0.188, 0.4467], ["N", 0.7361, 0.7276, 0.4703], ["N", 0.2236, 0.9856, 0.5161], ["Al", 0.2413, 0.7482, 0.852], ["Al", 0.372, 0.6599, 0.4942], ["Al", 0.1124, 0.0857, 0.6761], ["N", 0.5664, 0.2908, 0.9462], ["Al", 0.7192, 0.1592, 0.7923], ["N", 0.3984, 0.3014, 0.7309], ["N", 0.9813, 0.4103, 0.4679], ["Al", 0.4146, 0.7314, 0.6408], ["Al", 0.5045, 0.8175, 0.8364], ["N", 0.8842, 0.9918, 0.5596], ["N", 0.2357, 0.3309, 0.5177], ["Al", 0.0798, 0.8995, 0.5389], ["Al", 0.8238, 0.3738, 0.8559], ["N", 0.3737, 0.019, 0.7405], ["N", 0.2729, 0.1755, 0.8171], ["N", 0.5397, 0.7395, 0.9527], ["N", 0.3765, 0.9165, 0.9748], ["Al", 0.2637, 0.7269, 0.5783], ["N", 0.3883, 0.843, 0.5974], ["Al", 0.4614, 0.149, 0.7147], ["Al", 0.7323, 0.2399, 0.7164], ["Al", 0.6911, 0.6336, 0.614], ["Al", 0.3506, 0.9391, 0.6931], ["Al", 0.974, 0.3479, 0.6803], ["Al", 0.569, 0.1076, 0.4781], ["N", 0.7333, 0.1234, 0.5059], ["N", 0.3975, 0.6891, 0.841], ["N", 0.6814, 0.4535, 0.6175], ["N", 0.0739, 0.2477, 0.9491], ["N", 0.7571, 0.5544, 0.955], ["N", 0.8325, 0.2279, 0.6703], ["Al", 0.8975, 0.5855, 0.9233], ["Al", 0.8609, 0.3765, 0.7779], ["N", 0.9866, 0.9949, 0.7167], ["N", 0.3719, 0.3574, 0.4417], ["N", 0.3261, 0.1567, 0.5884], ["N", 0.2765, 0.7688, 0.9079], ["Al", 0.9388, 0.6576, 0.6521], ["N", 0.6129, 0.8192, 0.736], ["N", 0.9048, 0.8052, 0.8093], ["Al", 0.2687, 0.2729, 0.6301], ["N", 0.3529, 0.7681, 0.6938], ["Al", 0.404, 0.3642, 0.5013], ["Al", 0.8049, 0.5413, 0.7209], ["N", 0.6562, 0.7368, 0.827], ["N", 0.4603, 0.414, 0.5582], ["Al", 0.0249, 0.5134, 0.8549], ["Al", 0.9084, 0.8693, 0.9228], ["N", 0.7341, 0.4273, 0.5241], ["Al", 0.9826, 0.7987, 0.7171], ["Al", 0.4824, 0.2436, 0.5739], ["Al", 0.8862, 0.8139, 0.4741], ["N", 0.5122, 0.2291, 0.5132], ["N", 0.6162, 0.1268, 0.7434], ["N", 0.8742, 0.8907, 0.9778], ["Al", 0.1674, 0.3935, 0.9278], ["N", 0.9722, 0.9889, 0.4666], ["N", 0.7718, 0.5652, 0.7741], ["Al", 0.8983, 0.0787, 0.5078], ["N", 0.9995, 0.7223, 0.9426], ["N", 0.8195, 0.245, 0.8949], ["N", 0.6534, 0.4026, 0.7102], ["Al", 0.6607, 0.1824, 0.9198], ["N", 0.1111, 0.6472, 0.8413], ["N", 0.4889, 0.5483, 0.4748], ["Al", 0.226, 0.1629, 0.5408], ["N", 0.456, 0.9983, 0.4593], ["N", 0.9097, 0.2793, 0.5893], ["N", 0.2462, 0.0568, 0.894], ["N", 0.2294, 0.9789, 0.6564], ["Al", 0.562, 0.0361, 0.8529], ["N", 0.2694, 0.7693, 0.4626], ["Al", 0.9288, 0.3232, 0.9307], ["Al", 0.0687, 0.7683, 0.8022], ["Al", 0.5435, 0.9682, 0.7562], ["Al", 0.7104, 0.0606, 0.5581], ["Al", 0.4971, 0.7076, 0.7134], ["Al", 0.17, 0.5264, 0.645], ["Al", 0.1805, 0.4684, 0.5461], ["Al", 0.8846, 0.1057, 0.8634], ["N", 0.048, 0.1603, 0.525], ["Al", 0.0046, 0.412, 0.5963], ["N", 0.853, 0.7154, 0.6048], ["N", 0.1924, 0.4056, 0.601], ["N", 0.5204, 0.1902, 0.8698], ["N", 0.0059, 0.518, 0.5514], ["Al", 0.7791, 0.8675, 0.8403], ["N", 0.0133, 0.1117, 0.8184], ["Al", 0.435, 0.6946, 0.9029]]}, "structure_after_r2scan": {"lattice_angstrom": [[10.88, 0.0, 0.0], [0.0, 10.88, 0.0], [0.0, 0.0, 32.867]], "sites_fractional": [["Si", 0.9515, 0.9661, 0.413], ["Si", 0.2641, 0.2613, 0.4151], ["Si", 0.0113, 0.4952, 0.4216], ["Si", 0.2095, 0.7204, 0.4145], ["Si", 0.5051, 0.0171, 0.4102], ["Si", 0.704, 0.2204, 0.3965], ["Si", 0.4526, 0.4819, 0.4259], ["Si", 0.745, 0.7429, 0.4165], ["Si", 0.1257, 0.3738, 0.3744], ["Si", 0.3672, 0.1264, 0.3707], ["Si", 0.1159, 0.8756, 0.3749], ["Si", 0.3619, 0.6182, 0.3761], ["Si", 0.6084, 0.397, 0.3774], ["Si", 0.8709, 0.1209, 0.3699], ["Si", 0.6124, 0.8633, 0.3747], ["Si", 0.8647, 0.6031, 0.3778], ["Si", 0.0017, 0.2501, 0.3317], ["Si", 0.2444, 0.9959, 0.3314], ["Si", 0.9914, 0.7411, 0.3339], ["Si", 0.2453, 0.4967, 0.3311], ["Si", 0.4986, 0.2515, 0.3321], ["Si", 0.7405, 0.9892, 0.3309], ["Si", 0.4909, 0.7417, 0.3324], ["Si", 0.7451, 0.4956, 0.3316], ["Si", 0.125, 0.125, 0.2896], ["Si", 0.375, 0.375, 0.2896], ["Si", 0.125, 0.625, 0.2896], ["Si", 0.375, 0.875, 0.2896], ["Si", 0.625, 0.125, 0.2896], ["Si", 0.875, 0.375, 0.2896], ["Si", 0.625, 0.625, 0.2896], ["Si", 0.875, 0.875, 0.2896], ["Si", 0.0, 0.0, 0.2483], ["Si", 0.25, 0.25, 0.2483], ["Si", 0.0, 0.5, 0.2483], ["Si", 0.25, 0.75, 0.2483], ["Si", 0.5, 0.0, 0.2483], ["Si", 0.75, 0.25, 0.2483], ["Si", 0.5, 0.5, 0.2483], ["Si", 0.75, 0.75, 0.2483], ["Si", 0.125, 0.375, 0.2069], ["Si", 0.375, 0.125, 0.2069], ["Si", 0.125, 0.875, 0.2069], ["Si", 0.375, 0.625, 0.2069], ["Si", 0.625, 0.375, 0.2069], ["Si", 0.875, 0.125, 0.2069], ["Si", 0.625, 0.875, 0.2069], ["Si", 0.875, 0.625, 0.2069], ["Si", 0.0, 0.25, 0.1655], ["Si", 0.25, 0.0, 0.1655], ["Si", 0.0, 0.75, 0.1655], ["Si", 0.25, 0.5, 0.1655], ["Si", 0.5, 0.25, 0.1655], ["Si", 0.75, 0.0, 0.1655], ["Si", 0.5, 0.75, 0.1655], ["Si", 0.75, 0.5, 0.1655], ["Si", 0.125, 0.125, 0.1241], ["Si", 0.375, 0.375, 0.1241], ["Si", 0.125, 0.625, 0.1241], ["Si", 0.375, 0.875, 0.1241], ["Si", 0.625, 0.125, 0.1241], ["Si", 0.875, 0.375, 0.1241], ["Si", 0.625, 0.625, 0.1241], ["Si", 0.875, 0.875, 0.1241], ["Si", 0.0004, 0.9967, 0.0811], ["Si", 0.2553, 0.2477, 0.0828], ["Si", 0.01, 0.4997, 0.0815], ["Si", 0.2483, 0.7484, 0.0846], ["Si", 0.4988, 0.0084, 0.0799], ["Si", 0.7571, 0.2464, 0.0817], ["Si", 0.5023, 0.5057, 0.0815], ["Si", 0.7471, 0.7505, 0.0809], ["Si", 0.1517, 0.3824, 0.0403], ["Si", 0.3806, 0.1438, 0.0355], ["Si", 0.1271, 0.8639, 0.0414], ["Si", 0.3818, 0.6471, 0.0412], ["Si", 0.6409, 0.3847, 0.0423], ["Si", 0.884, 0.1256, 0.0369], ["Si", 0.6263, 0.8848, 0.0382], ["Si", 0.8825, 0.6258, 0.0412], ["Si", 0.0103, 0.2697, 0.0009], ["Si", 0.2638, 0.9847, 0.0039], ["Si", 0.9699, 0.7717, 0.9963], ["Si", 0.2971, 0.5028, 0.9984], ["Si", 0.5087, 0.3028, 0.9949], ["Si", 0.7651, 0.9896, 0.9939], ["Si", 0.471, 0.7979, 0.9951], ["Si", 0.7932, 0.477, 0.9993], ["N", 0.4395, 0.4466, 0.9778], ["N", 0.1053, 0.6152, 0.4365], ["Al", 0.4207, 0.5664, 0.8059], ["Al", 0.7903, 0.8846, 0.5999], ["N", 0.194, 0.5189, 0.6999], ["Al", 0.2355, 0.3551, 0.7123], ["Al", 0.5987, 0.6727, 0.5006], ["N", 0.8685, 0.8383, 0.4191], ["Al", 0.0928, 0.8842, 0.6331], ["Al", 0.6089, 0.4818, 0.5617], ["N", 0.2354, 0.6208, 0.5298], ["Al", 0.6353, 0.6805, 0.773], ["N", 0.9286, 0.4335, 0.728], ["N", 0.9629, 0.3764, 0.8229], ["Al", 0.5601, 0.4108, 0.6589], ["N", 0.0631, 0.755, 0.6685], ["N", 0.8278, 0.6968, 0.6963], ["Al", 0.0789, 0.5095, 0.7448], ["Al", 0.3225, 0.1897, 0.8714], ["N", 0.8369, 0.2054, 0.7592], ["N", 0.1859, 0.8839, 0.819], ["Al", 0.8675, 0.0511, 0.6707], ["N", 0.9963, 0.7659, 0.5115], ["Al", 0.0889, 0.2594, 0.8073], ["Al", 0.6943, 0.8042, 0.6861], ["N", 0.5721, 0.6972, 0.658], ["N", 0.2967, 0.3347, 0.8993], ["N", 0.7579, 0.8004, 0.8968], ["Al", 0.1901, 0.6921, 0.7044], ["Al", 0.8243, 0.6472, 0.8164], ["N", 0.1031, 0.8043, 0.5829], ["N", 0.4048, 0.3631, 0.644], ["Al", 0.3453, 0.0073, 0.6178], ["Al", 0.1566, 0.675, 0.9367], ["Al", 0.7563, 0.2889, 0.6178], ["Al", 0.4443, 0.3819, 0.9218], ["N", 0.4622, 0.0397, 0.6625], ["N", 0.1376, 0.2555, 0.6755], ["N", 0.7427, 0.9441, 0.6549], ["N", 0.9847, 0.4951, 0.6448], ["N", 0.9967, 0.0364, 0.6324], ["Al", 0.3378, 0.9223, 0.9181], ["Al", 0.1107, 0.002, 0.8527], ["N", 0.7279, 0.034, 0.8364], ["Al", 0.5087, 0.4187, 0.747], ["N", 0.8243, 0.5518, 0.8654], ["Al", 0.1067, 0.0849, 0.9296], ["Al", 0.5195, 0.809, 0.5642], ["N", 0.6899, 0.0212, 0.9474], ["Al", 0.0943, 0.2983, 0.4831], ["Al", 0.1276, 0.6807, 0.4871], ["N", 0.4628, 0.7852, 0.5124], ["Al", 0.3083, 0.0044, 0.7958], ["N", 0.4896, 0.594, 0.7549], ["N", 0.212, 0.5325, 0.956], ["Al", 0.3605, 0.4677, 0.6017], ["Al", 0.1183, 0.0586, 0.4756], ["N", 0.7056, 0.3194, 0.8164], ["Al", 0.5505, 0.3223, 0.8367], ["N", 0.982, 0.9963, 0.8952], ["N", 0.5351, 0.5373, 0.8991], ["Al", 0.317, 0.3004, 0.7839], ["Al", 0.6814, 0.6393, 0.881], ["Al", 0.6039, 0.0277, 0.631], ["Al", 0.6682, 0.2833, 0.5121], ["N", 0.0089, 0.4542, 0.9076], ["N", 0.1636, 0.366, 0.767], ["N", 0.6277, 0.9285, 0.582], ["O", 0.1516, 0.0119, 0.9725], ["N", 0.6061, 0.653, 0.5625], ["Al", 0.9427, 0.0765, 0.7657], ["Al", 0.8862, 0.4598, 0.512], ["N", 0.4441, 0.402, 0.8035], ["Al", 0.9709, 0.691, 0.5633], ["N", 0.4979, 0.9046, 0.8889], ["N", 0.6151, 0.1291, 0.4241], ["Al", 0.3542, 0.8978, 0.4867], ["N", 0.4744, 0.955, 0.8093], ["N", 0.078, 0.6956, 0.7492], ["N", 0.8898, 0.3623, 0.9838], ["Al", 0.9621, 0.1251, 0.584], ["Al", 0.6248, 0.8718, 0.9263], ["Al", 0.5819, 0.5601, 0.9552], ["N", 0.2954, 0.6153, 0.6197], ["N", 0.6302, 0.1782, 0.5969], ["N", 0.1618, 0.1889, 0.4472], ["N", 0.7325, 0.724, 0.4706], ["N", 0.2211, 0.9873, 0.515], ["Al", 0.2319, 0.7423, 0.852], ["Al", 0.3641, 0.6595, 0.4934], ["Al", 0.1033, 0.086, 0.6749], ["N", 0.5601, 0.276, 0.9464], ["Al", 0.7071, 0.1578, 0.7933], ["N", 0.3882, 0.2977, 0.7307], ["N", 0.9764, 0.4138, 0.4676], ["Al", 0.4047, 0.7308, 0.6404], ["Al", 0.4973, 0.8138, 0.8387], ["N", 0.8645, 0.9979, 0.5609], ["N", 0.2277, 0.3318, 0.5177], ["Al", 0.0878, 0.8939, 0.5357], ["Al", 0.8163, 0.3695, 0.8565], ["N", 0.3643, 0.0151, 0.7408], ["N", 0.2592, 0.1725, 0.8156], ["N", 0.5308, 0.7272, 0.9508], ["N", 0.3723, 0.9073, 0.9748], ["Al", 0.2559, 0.7251, 0.5776], ["N", 0.3785, 0.8421, 0.5973], ["Al", 0.4515, 0.1455, 0.7154], ["Al", 0.722, 0.2365, 0.7168], ["Al", 0.6809, 0.6333, 0.6139], ["Al", 0.3414, 0.9382, 0.6928], ["Al", 0.9635, 0.346, 0.6793], ["Al", 0.5626, 0.1083, 0.477], ["N", 0.7262, 0.1274, 0.5054], ["N", 0.3901, 0.6844, 0.8423], ["N", 0.6717, 0.4532, 0.6179], ["N", 0.0693, 0.2425, 0.9493], ["N", 0.7508, 0.5472, 0.9535], ["N", 0.8212, 0.2246, 0.6705], ["Al", 0.8948, 0.579, 0.9242], ["Al", 0.8505, 0.3731, 0.7782], ["N", 0.9727, 0.9905, 0.717], ["N", 0.3643, 0.3594, 0.4415], ["N", 0.3185, 0.157, 0.588], ["N", 0.2692, 0.7625, 0.9077], ["Al", 0.929, 0.6578, 0.6513], ["N", 0.6042, 0.8171, 0.736], ["N", 0.8949, 0.8001, 0.81], ["Al", 0.2596, 0.2738, 0.6292], ["N", 0.3427, 0.7671, 0.6935], ["Al", 0.3961, 0.3684, 0.4998], ["Al", 0.797, 0.5405, 0.721], ["N", 0.6481, 0.731, 0.8279], ["N", 0.4525, 0.4129, 0.5588], ["Al", 0.0163, 0.5089, 0.8546], ["Al", 0.9006, 0.8636, 0.9241], ["N", 0.7268, 0.4295, 0.5239], ["Al", 0.9719, 0.7974, 0.7164], ["Al", 0.4757, 0.2419, 0.5713], ["Al", 0.88, 0.8166, 0.474], ["N", 0.5054, 0.2314, 0.5122], ["N", 0.6056, 0.124, 0.7441], ["N", 0.8736, 0.8844, 0.9794], ["Al", 0.1625, 0.3893, 0.9282], ["N", 0.9646, 0.9897, 0.4673], ["N", 0.7605, 0.562, 0.7741], ["Al", 0.8903, 0.0781, 0.5086], ["N", 0.9941, 0.7159, 0.943], ["N", 0.8155, 0.2397, 0.8955], ["N", 0.6418, 0.3983, 0.7101], ["Al", 0.6715, 0.1754, 0.9251], ["N", 0.1042, 0.64, 0.8392], ["N", 0.4809, 0.5456, 0.4756], ["Al", 0.2183, 0.1642, 0.5398], ["N", 0.4521, 0.9973, 0.4588], ["N", 0.9029, 0.2786, 0.5914], ["N", 0.2379, 0.05, 0.8927], ["N", 0.2202, 0.9785, 0.6561], ["Al", 0.5515, 0.0354, 0.8532], ["N", 0.2626, 0.7689, 0.4625], ["Al", 0.9257, 0.3193, 0.9311], ["Al", 0.0586, 0.7627, 0.8017], ["Al", 0.5335, 0.9647, 0.7569], ["Al", 0.6986, 0.064, 0.5575], ["Al", 0.4875, 0.7076, 0.713], ["Al", 0.161, 0.5238, 0.6446], ["Al", 0.1706, 0.4688, 0.5452], ["Al", 0.8769, 0.0997, 0.8636], ["N", 0.0412, 0.1574, 0.5262], ["Al", 0.9942, 0.4137, 0.5957], ["N", 0.8436, 0.7176, 0.6043], ["N", 0.1828, 0.4062, 0.6004], ["N", 0.5015, 0.1895, 0.8651], ["N", 0.9964, 0.5203, 0.5512], ["Al", 0.7698, 0.863, 0.8415], ["N", 0.0035, 0.1063, 0.8186], ["Al", 0.4208, 0.6735, 0.9034]]}, "definitions": "The barrier for holes is the channel's valence edge less the insulator's, and that for electrons is the insulator's conduction edge less the channel's. By our own rule, the glass's valence edge passes over one filled level for every 20 anions, which in oxides usually puts it 0.2 to 0.7 eV under the highest, and with nitrogen can put it further. Its conduction edge passes over up to as many empty levels that are spread over fewer than ten atoms.", "run_times": ["r²SCAN and HSE06 on the channel's crystal in our DFT code (8 atoms): 26 s on 16 vCPUs (Intel Xeon).", "melt, quench and vibrations of the glass with PET-MAD, 6 runs (142 atoms): 3,089 to 3,964 s each on 4 vCPUs (AMD EPYC).", "r²SCAN relaxation of the glass in our DFT code, 6 runs (142 atoms): 77 to 174 s each on 16 vCPUs (AMD EPYC, Intel Xeon).", "levels of the glass in our DFT code, once with HSE06 and twice with dielectric-dependent PBE0, 6 runs (142 atoms): 147 to 551 s each on 16 vCPUs (AMD EPYC, Intel Xeon).", "melt and quench of the insulator on the channel with PET-MAD, 10 runs (265 atoms): 791 to 3,339 s each on 16 vCPUs (AMD EPYC, Intel Xeon).", "r²SCAN relaxation of the stack in our DFT code, 10 runs (265 atoms): 75 to 267 s each on 16 vCPUs (AMD EPYC, Intel Xeon)."]}